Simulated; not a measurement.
{"formula": "Cu2Au2Se7", "space_group": "P-1", "property": "Mössbauer parameters", "of": {"nucleus": "197Au"}, "method": {"name": "r²SCAN+rVV10", "program": "dft", "known_error": "Those of linear gold(I) were 11 to 38% too small, and those of square-planar gold(III) up to 1.9 mm/s off, most of all where the measured one is near zero."}, "notes": ["Spin–orbit coupling is left out, which can move the gradients at and beside Au. In our tests it moved some heavy elements' by next to nothing, and Bi's in Bi₂Se₃ by over half.", "The remaining notes are on the crystal's structure and ground state.", "r²SCAN+rVV10 puts Cu's and Ag's filled d levels too high, so such a compound's gap is typically 0.6 to 1.1 eV too narrow, and can close."], "values": {"sites": {"Au": {"isomer_shift_mm_per_s": null, "quadrupole_splitting_mm_per_s": 2.46, "Vzz_1e21_V_per_m2": 22.9, "asymmetry": 0.26, "Vzz_axis": "at 80° to its shortest bond (to Se)"}}}, "structure": {"cell": {"a": 5.551, "b": 7.295, "c": 7.815, "alpha": 112.77, "beta": 98.75, "gamma": 100.02}, "sites": [["Cu", "2i", 0.325, 0.3072, 0.1067], ["Au", "2i", 0.1361, 0.2778, 0.6357], ["Se", "1a", 0, 0, 0], ["Se", "2i", 0.1625, -0.0016, 0.3367], ["Se", "2i", 0.2173, 0.5306, 0.9759], ["Se", "2i", 0.3756, 0.5803, 0.6047]], "relaxed_in": "r²SCAN+rVV10", "starting_structure": "a calculated one from the Alexandria database"}, "ground_state": {"method": "r²SCAN+rVV10", "program": "dft", "energy_above_hull_meV_per_atom": 143, "magnetic_order": "none"}, "notes_on_the_results": {"notes": ["The parameters are for atoms at rest. Velocities are for the γ ray of 77.3 keV. The splitting has the sign of eQVzz, for the ground level's tabulated quadrupole moment Q of +547 mb (Stone, IAEA, INDC(NDS)-0833, 2021).", "At Au the isomer shift comes out as +2.21 mm/s.", "By Löwdin's projections in the DFT code, Au's d orbitals hold 9.47 electrons, and dxy + dx²−y² − (dxz + dyz)/2 − dz² is −0.37, with z along the axis of Vzz. These counts move charge from anions to cations, so they compare only between sites with like neighbours, and to about 0.03 electron. A positive imbalance makes Vzz more positive, but uneven p orbitals, which aren't counted, often outweigh it.", "The isomer shift is against a source in Pt, from the density at the nucleus by a straight line that is fitted to the measured shifts of 12 sites. It misses those by nearly a fifth of their range, so the shift isn't given as a value."]}, "run_times": {"this_property": ["r²SCAN+rVV10 single point with electric field gradients (11 atoms, 175 k-points): 40 s on 4 vCPUs (Intel Xeon).", "r²SCAN+rVV10 single point (11 atoms, 175 k-points): 26 s on 16 vCPUs (AMD EPYC).", "Together these used 9.6 vCPU-minutes."]}}